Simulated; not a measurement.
{"formula": "LaMg2Ag2Sn2", "space_group": "R-3m", "property": "plasma frequency and Fermi velocity", "method": {"name": "r²SCAN", "program": "The DFT code and BoltzTraP2 26.3.1", "known_error": "In our tests on 28 metals, its plasma frequencies missed the measured ones by 13% in the median and were mostly too high, most of all in the magnets Fe and FeSn, at 1.7 and 2.6 times the measured."}, "notes": ["BoltzTraP2 interpolated the bands from 144 irreducible k-points. The sums over the Fermi surface are at 300 K, without spin–orbit coupling. The plasma frequency is Drude's, unscreened. All electrons are taken to have one mean free path λ, which isn't calculated. Correlations that make electrons heavier are left out."], "structure": {"cell": {"a": 4.671, "c": 25.812}, "sites": [["La", "3a", 0, 0, 0], ["Mg", "6c", 0, 0, 0.139], ["Ag", "6c", 0, 0, 0.4421], ["Sn", "6c", 0, 0, 0.2589]], "relaxed_in": "r²SCAN", "starting_structure": "a calculated one from the Alexandria database"}, "values": {"plasma_frequency_eV": 4.04, "rms_fermi_velocity_1e5_m_per_s": 7.1, "resistivity_times_mean_free_path_1e-16_ohm_m2": 23.0, "lowest_plasma_frequency_eV": 3.97, "highest_plasma_frequency_eV": 4.16, "resistivity_times_mean_free_path_along_best_axis_1e-16_ohm_m2": 20.6, "resistivity_times_mean_free_path_along_worst_axis_1e-16_ohm_m2": 24.5}, "ground_state": {"method": "r²SCAN", "program": "dft", "energy_above_hull_meV_per_atom": 14, "magnetic_order": "none"}, "notes_on_the_results": {"notes": ["The plasma frequency is 3.97 eV in the ab plane and 4.16 along c, with a root mean square of 4.04. On their own k-mesh, these sums have 0.29 states per eV and atom at the Fermi level.", "The resistivity times λ is 24.5 × 10⁻¹⁶ Ω m² in the ab plane and 20.6 along c, with a harmonic mean of 23.0."]}, "run_times": {"this_property": ["r²SCAN single point with band energies, 2 runs (7 atoms, 338 k-points): 19 s (bands at 58 k-points) and 21 s (bands at 144 k-points) on 4 vCPUs (AMD EPYC).", "r²SCAN single point with band energies (7 atoms, 338 k-points, bands at 320 k-points): 14 s on 16 vCPUs (AMD EPYC).", "BoltzTraP2, band interpolation and Boltzmann transport, 2 runs (7 atoms): 7 s (4 bands, 58 irreducible k-points) and 8 s (5 bands, 144 irreducible k-points) on 4 vCPUs (AMD EPYC).", "Together these used 7.4 vCPU-minutes."]}}